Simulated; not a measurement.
{"material": "amorphous SiO₂/largely crystalline HfO₂ with an oxide layer of 50% Ag and 50% Y, at 10.9×10¹⁴ cations/cm²", "family": "thinner and thicker dipole layers between amorphous silica and largely crystalline hafnia", "design": {"dopant": "Ag", "codopant": "Y", "share": 50, "cations": 12}, "added_cations_1e14_per_cm2": {"Ag": 5.44, "Y": 5.44}, "method": "Learned potentials made this structure. NEP89 quenched the two films, and PET-MAD relaxed them, and then, with every mass set to 25 u, melted the middle of the stack at 5000 K, held it at 3200 K for 4.5 ps, cooled it to 1400 K in 9 ps and then to 100 K, and relaxed it. r²SCAN at 500 eV (PAW, Γ point, dipole correction) then relaxed it for up to 12 steps, towards 0.12 eV/Å. Atoms tagged 0 stayed where the potentials put them, and those tagged 2 moved as one body. The undoped stacks' and crystalline oxides' values were calculated beforehand in the DFT code, with the same PAW files. A threshold shift is the vacuum step of a blank, which is the same stack with a layer of HfO₂, less this stack's. The blank's layer has as many cations as this one. What HSE06 adds to the blank is taken from a blank with eight. No cell was tested for whether bonds still join the silica to the hafnia.", "check_against_measurements": "At this dose the method failed its check. With La, Al and Y, mean shifts from the blank were 0.37 V off, where predicting no shift gives 0.29, though the three came out in the measured order. From the stack with no layer, which wasn't the check's zero, they were 0.20 V off. The measured values were interpolated or scaled from other doses, and the other elements and quantities are unchecked at this one. No measured shift was compared for Ag. Measured with Y alone, in other stacks: −0.14 V for 0.1 nm of its oxide, and −0.22 V for 0.7 nm (Zheng et al., IEEE Transactions on Electron Devices, 2022).", "limits": "There is no silicon channel, gate metal or fixed charge, and the layer was put at the interface by hand. The potentials have no explicit long-range electrostatics. PET-MAD's energies favour large dipoles more than r²SCAN's do, so it probably exaggerates differences between layers. The slab's free faces can set its gap. The melt's height is fixed by an assumed volume for each oxide, which the added thickness mostly repeats.", "note": "This is one small glass. Its step scatters from glass to glass by 0.6 to 1.2 V, depending on the layer, so only the mean of many is a prediction. A state's shares are as the DFT code divides it among the atoms, and another division would give other shares.", "zero_of_the_shifts": "The blank only adds HfO₂ to HfO₂, which should shift nothing, yet its vacuum step lies 0.41 ± 0.05 V from that of the stack with no layer, for an unknown cause. So the zero of these shifts is unsure by about that much, and those from the blank were mostly more negative than the measured ones.", "threshold_shift_of_all_cells_V": {"mean": -1.019, "standard_error": 0.088, "cells": 117, "mean_from_the_stack_with_no_layer": -0.579}, "r2SCAN": {"vacuum_step_hafnia_less_silica_eV": 0.09, "slab_gap_eV": 2.031, "highest_filled_state_shares": {"O": 0.45, "Si": 0.01, "Hf": 0.02, "Ag": 0.52, "Y": 0.01}, "lowest_empty_state_shares": {"O": 0.43, "Si": 0.05, "Hf": 0.02, "Ag": 0.48, "Y": 0.03}, "threshold_shift_V": -1.158, "largest_force_left_eV_per_angstrom": 0.091, "dopants": {"Ag": {"effective_coordination_number": 2.86, "oxygen_bond_angstrom": 2.3, "share_of_its_oxygens_on_Si": 0.65, "share_of_its_oxygens_on_Hf": 0.29}, "Y": {"effective_coordination_number": 5.56, "oxygen_bond_angstrom": 2.274, "share_of_its_oxygens_on_Si": 0.21, "share_of_its_oxygens_on_Hf": 0.75}}, "Si_O_Si_bridges": 44, "oxygens_on_one_Si": 8, "O_O_bonds": 0}, "structure_from_the_learned_potentials": {"cell_angstrom": [10.5, 10.5, 30.0], "elements": "O O Si O Si O Si O O O O Si O Si O O Si O O O O O O Si O O O O Si O O O Si Si Si O O Si O O Si O Si O O Si Si O O Si O Si Si O Si Si O O O O O O O O O O O Si O O Si Si Hf O O Hf O Hf Hf O O O O O O Hf O Hf O O O O O Hf Hf O Hf Hf O O Hf Hf O O Hf Hf Hf O O Hf O Hf O O O O O O Hf Hf O O O Hf O Hf O O O O O O O O O O O O Hf O O O Hf Hf Ag Ag O O Y Ag O O O O O O Ag O O O Y Y O Ag Y Y Ag Y", "tags": "111000110001001010101111110011110111101001001100010100001011100110110101222222112212222211212222122111211211212111222212121211211121111121121121111111111111111111111111", "positions_angstrom": [[7.197, 3.909, 10.562], [2.82, 6.134, 9.976], [9.572, 7.507, 10.511], [10.055, 2.446, 9.028], [4.059, 4.326, 6.078], [10.076, 6.903, 7.87], [3.156, 6.79, 11.445], [6.227, 9.788, 14.703], [9.13, 8.247, 5.991], [6.52, 6.773, 7.833], [8.006, 0.011, 5.923], [4.63, 9.14, 10.847], [5.602, 4.932, 6.012], [1.937, 6.441, 5.77], [0.59, 7.604, 9.829], [5.473, 0.71, 6.66], [5.564, 5.732, 13.071], [7.048, 4.171, 8.065], [7.699, 1.456, 15.046], [9.766, 10.467, 7.776], [8.828, 0.419, 10.261], [5.629, 8.184, 9.989], [4.37, 0.006, 10.032], [3.776, 1.376, 9.444], [5.188, 2.319, 9.416], [9.663, 8.778, 11.6], [3.003, 5.303, 5.232], [2.064, 6.485, 7.395], [9.187, 10.354, 11.762], [7.202, 5.512, 12.637], [1.867, 3.964, 9.179], [4.678, 6.373, 11.886], [3.913, 1.186, 6.504], [7.812, 10.456, 14.488], [6.067, 3.752, 9.359], [5.24, 1.35, 13.365], [2.138, 6.552, 12.661], [9.46, 9.825, 6.286], [7.919, 10.449, 12.775], [7.665, 1.368, 8.118], [1.809, 9.397, 6.027], [8.23, 7.817, 9.633], [6.841, 5.403, 7.009], [6.835, 9.361, 8.036], [10.214, 0.993, 12.367], [1.07, 2.754, 9.86], [6.793, 7.977, 8.892], [0.389, 10.054, 5.502], [3.007, 0.001, 5.795], [4.967, 10.302, 13.696], [3.948, 2.685, 5.786], [3.248, 4.845, 9.1], [1.074, 7.456, 8.23], [0.328, 6.162, 5.465], [9.141, 1.09, 8.792], [9.542, 6.713, 6.343], [3.514, 10.127, 14.413], [3.537, 4.511, 7.559], [4.801, 4.715, 9.665], [6.404, 3.805, 18.984], [9.229, 5.947, 11.063], [3.166, 1.264, 7.95], [1.465, 8.93, 7.59], [0.659, 3.214, 11.332], [3.213, 8.386, 11.047], [2.218, 7.992, 5.265], [0.599, 2.944, 13.978], [8.214, 4.755, 11.601], [8.254, 5.712, 6.23], [2.339, 1.708, 10.177], [6.946, 0.243, 7.166], [10.343, 2.632, 12.6], [9.761, 8.824, 24.331], [2.758, 2.326, 22.762], [8.006, 4.73, 24.757], [8.01, 0.916, 23.242], [9.756, 2.329, 22.759], [4.508, 0.916, 23.246], [2.455, 8.023, 17.51], [8.048, 3.7, 20.947], [2.758, 7.574, 22.746], [1.009, 9.968, 24.763], [7.977, 8.911, 20.645], [8.012, 9.973, 24.763], [9.76, 5.047, 22.943], [6.26, 8.825, 24.335], [6.258, 10.301, 22.953], [1.011, 6.162, 23.225], [0.922, 6.923, 17.117], [0.922, 3.674, 20.709], [4.506, 9.972, 24.768], [0.982, 6.412, 21.002], [9.764, 7.575, 22.743], [2.76, 3.58, 24.344], [6.259, 3.583, 24.339], [8.007, 2.287, 24.715], [9.76, 2.539, 20.581], [9.758, 3.581, 24.341], [9.761, 10.301, 22.947], [0.94, 8.946, 20.878], [6.296, 2.519, 20.608], [8.12, 10.405, 19.26], [4.511, 2.285, 24.719], [4.475, 6.67, 21.063], [1.012, 10.369, 19.368], [1.009, 0.915, 23.241], [4.511, 0.102, 19.21], [7.541, 7.112, 16.6], [1.009, 7.526, 24.701], [9.725, 7.768, 20.567], [1.01, 4.724, 24.759], [2.577, 7.657, 20.715], [2.727, 3.904, 18.898], [9.506, 6.454, 19.054], [6.259, 5.048, 22.938], [8.012, 7.532, 24.696], [6.254, 2.327, 22.758], [2.761, 5.045, 22.945], [2.686, 2.631, 20.509], [8.01, 6.165, 23.223], [3.976, 7.436, 16.442], [4.511, 4.729, 24.759], [8.022, 6.383, 21.125], [2.759, 8.823, 24.333], [9.804, 1.115, 19.065], [7.991, 5.054, 19.449], [1.005, 2.282, 24.716], [6.33, 1.073, 19.138], [8.041, 1.173, 21.082], [6.409, 6.378, 19.087], [6.261, 7.578, 22.745], [9.532, 3.801, 18.788], [7.689, 9.644, 17.522], [4.511, 3.609, 20.818], [5.553, 8.92, 19.355], [1.032, 1.154, 21.042], [4.513, 7.531, 24.696], [3.958, 2.599, 15.881], [6.339, 7.622, 20.62], [2.759, 10.299, 22.95], [2.89, 9.154, 19.359], [4.466, 1.062, 21.051], [4.51, 6.164, 23.224], [7.726, 6.063, 14.991], [2.799, 3.671, 14.166], [6.639, 1.818, 11.726], [2.68, 1.212, 18.929], [9.892, 9.087, 18.939], [2.892, 0.846, 16.288], [1.897, 8.807, 13.459], [7.422, 4.257, 15.57], [5.185, 9.442, 12.321], [9.59, 6.672, 14.901], [5.0, 4.304, 13.518], [5.884, 6.742, 14.292], [2.775, 6.606, 18.997], [0.163, 4.936, 14.616], [8.943, 9.488, 15.028], [8.93, 3.52, 12.41], [4.44, 10.265, 17.216], [5.873, 2.804, 14.94], [9.493, 8.219, 16.744], [1.421, 9.808, 17.245], [8.736, 2.925, 16.835], [5.924, 8.586, 16.76], [0.91, 5.168, 18.959], [3.05, 6.601, 14.67], [4.542, 5.057, 19.202]]}, "structure_after_r2SCAN": {"cell_angstrom": [10.5, 10.5, 30.0], "elements": "O O Si O Si O Si O O O O Si O Si O O Si O O O O O O Si O O O O Si O O O Si Si Si O O Si O O Si O Si O O Si Si O O Si O Si Si O Si Si O O O O O O O O O O O Si O O Si Si Hf O O Hf O Hf Hf O O O O O O Hf O Hf O O O O O Hf Hf O Hf Hf O O Hf Hf O O Hf Hf Hf O O Hf O Hf O O O O O O Hf Hf O O O Hf O Hf O O O O O O O O O O O O Hf O O O Hf Hf Ag Ag O O Y Ag O O O O O O Ag O O O Y Y O Ag Y Y Ag Y", "tags": "111000110001001010101111110011110111101001001100010100001011100110110101222222112212222211212222122111211211212111222212121211211121111121121121111111111111111111111111", "positions_angstrom": [[7.195, 3.895, 10.536], [2.749, 6.16, 9.841], [9.545, 7.506, 10.53], [10.055, 2.446, 9.028], [4.059, 4.326, 6.078], [10.076, 6.903, 7.87], [3.009, 6.851, 11.306], [5.876, 9.877, 14.519], [9.13, 8.247, 5.991], [6.52, 6.773, 7.833], [8.006, 0.011, 5.923], [4.556, 9.124, 10.722], [5.602, 4.932, 6.012], [1.937, 6.441, 5.77], [0.55, 7.63, 9.826], [5.473, 0.71, 6.66], [5.393, 5.747, 12.951], [7.048, 4.171, 8.065], [7.445, 1.513, 14.688], [9.766, 10.467, 7.776], [8.855, 0.38, 10.218], [5.599, 8.148, 9.951], [4.406, -0.015, 9.883], [3.774, 1.374, 9.435], [5.161, 2.338, 9.39], [9.609, 8.774, 11.63], [3.003, 5.303, 5.232], [2.064, 6.485, 7.395], [9.033, 10.332, 11.744], [7.051, 5.523, 12.525], [1.892, 3.912, 9.246], [4.498, 6.398, 11.784], [3.913, 1.186, 6.504], [7.459, 10.464, 14.25], [6.052, 3.755, 9.353], [4.91, 1.444, 13.218], [1.917, 6.622, 12.446], [9.46, 9.825, 6.286], [7.62, 10.437, 12.527], [7.665, 1.368, 8.118], [1.809, 9.397, 6.027], [8.218, 7.82, 9.635], [6.841, 5.403, 7.009], [6.835, 9.361, 8.036], [10.015, 0.951, 12.445], [1.063, 2.701, 9.898], [6.793, 7.977, 8.892], [0.389, 10.054, 5.502], [3.007, 0.001, 5.795], [4.637, 10.385, 13.498], [3.948, 2.685, 5.786], [3.24, 4.827, 9.094], [1.074, 7.456, 8.23], [0.328, 6.162, 5.465], [9.141, 1.09, 8.792], [9.542, 6.713, 6.343], [3.103, 10.202, 14.007], [3.537, 4.511, 7.559], [4.792, 4.732, 9.666], [5.833, 4.23, 18.387], [9.188, 5.95, 11.064], [3.166, 1.264, 7.95], [1.465, 8.93, 7.59], [0.616, 3.087, 11.38], [3.108, 8.416, 10.832], [2.218, 7.992, 5.265], [0.518, 2.806, 14.038], [8.161, 4.77, 11.594], [8.254, 5.712, 6.23], [2.337, 1.652, 10.194], [6.946, 0.243, 7.166], [10.238, 2.576, 12.645], [9.182, 9.17, 23.756], [2.178, 2.673, 22.187], [7.427, 5.077, 24.183], [7.431, 1.262, 22.668], [9.176, 2.675, 22.184], [3.929, 1.262, 22.671], [2.176, 8.399, 17.05], [7.472, 4.078, 20.312], [2.179, 7.92, 22.171], [0.43, 10.314, 24.188], [7.416, 9.258, 20.13], [7.433, 10.319, 24.189], [9.18, 5.393, 22.368], [5.681, 9.171, 23.76], [5.679, 10.647, 22.379], [0.432, 6.508, 22.651], [0.635, 7.277, 16.591], [0.385, 4.024, 20.147], [3.927, 10.318, 24.194], [0.398, 6.766, 20.462], [9.185, 7.921, 22.168], [2.181, 3.926, 23.769], [5.68, 3.929, 23.764], [7.428, 2.633, 24.14], [9.197, 2.931, 20.013], [9.178, 3.927, 23.766], [9.182, 10.647, 22.372], [0.367, 9.295, 20.342], [5.725, 2.911, 20.002], [7.537, 10.745, 18.734], [3.932, 2.631, 24.144], [3.932, 7.02, 20.501], [0.464, 10.705, 18.834], [0.43, 1.262, 22.666], [3.959, 0.489, 18.576], [7.332, 7.226, 16.317], [0.43, 7.872, 24.127], [9.162, 8.124, 20.036], [0.43, 5.071, 24.184], [2.001, 8.02, 20.198], [2.168, 4.251, 18.291], [9.009, 6.875, 18.461], [5.68, 5.394, 22.363], [7.433, 7.878, 24.122], [5.675, 2.673, 22.184], [2.182, 5.391, 22.37], [2.138, 2.977, 19.903], [7.431, 6.511, 22.649], [3.659, 7.304, 16.266], [3.932, 5.075, 24.185], [7.442, 6.711, 20.508], [2.18, 9.169, 23.759], [9.226, 1.5, 18.483], [7.443, 5.434, 18.783], [0.426, 2.628, 24.141], [5.748, 1.496, 18.468], [7.439, 1.541, 20.491], [5.831, 6.854, 18.429], [5.682, 7.924, 22.17], [9.017, 4.214, 18.25], [7.13, 9.927, 17.024], [3.944, 3.971, 20.197], [5.052, 9.355, 18.886], [0.466, 1.51, 20.458], [3.934, 7.877, 24.122], [3.644, 2.576, 15.719], [5.778, 7.972, 20.086], [2.18, 10.645, 22.375], [2.366, 9.536, 18.914], [3.891, 1.405, 20.435], [3.931, 6.51, 22.65], [7.524, 6.054, 14.809], [2.689, 3.893, 14.054], [6.536, 1.978, 11.838], [2.117, 1.544, 18.307], [9.309, 9.493, 18.465], [2.257, 1.017, 15.703], [1.46, 8.9, 13.096], [7.137, 4.304, 15.507], [4.997, 9.461, 12.206], [9.378, 6.58, 14.577], [4.863, 4.299, 13.368], [5.674, 6.773, 14.149], [2.231, 6.97, 18.53], [0.062, 4.893, 14.561], [8.651, 9.527, 14.679], [8.891, 3.561, 12.43], [3.649, 10.129, 16.701], [5.61, 2.821, 14.918], [9.232, 8.395, 16.432], [0.84, 10.062, 16.762], [8.611, 2.674, 16.414], [5.57, 8.507, 16.572], [0.392, 5.54, 18.422], [2.714, 6.73, 14.454], [3.962, 5.456, 18.557]]}, "run_times": ["melt and quench of 2 cells with the learned potential PET-MAD, 64 runs (168 atoms): 2,908 to 5,626 s each on 4 vCPUs (AMD EPYC, Intel Xeon).", "r²SCAN relaxation, 120 runs (168 atoms): 112 to 866 s each on 16 vCPUs (AMD EPYC, Intel Xeon).", "HSE06 single point, 4 runs (168 atoms): 666 to 1,757 s each on 16 vCPUs (AMD EPYC, Intel Xeon)."]}